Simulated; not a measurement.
{"material": "PbFI on WSi₂N₄", "family": "stacked monolayers of unlike semiconductors", "design": {"first": "WSi2N4", "second": "PbFI"}, "what": "The band offsets of one monolayer on another. The barrier for an electron is the second sheet's conduction edge less the first's, and for a hole the first's valence edge less the second's. Where a sheet's two faces are of different elements, the one named last faces the other sheet. A polar sheet's free structure may be given either way up. No sheet's stability was tested. Structures are Cartesian, in Å.", "method": "Each free sheet is relaxed in r²SCAN+rVV10 within its structure type, after a rough relaxation in PBEsol. Its band edges against the vacuum are HSE06's, with r²SCAN's shift by spin–orbit coupling. A slightly strained common cell, relaxed in r²SCAN+rVV10, adds the dipole that joining makes. It stands for a twisted or incommensurate stack, on which the spacing and binding depend. The sheets' mixing of states and screening of each other are left out, as are excitons, and an alloy is one ordered cell. All is in VASP, without spin polarisation.", "check_against_measurements": {"summary": "No barrier for electrons was scored against a measurement in this family. Five between dichalcogenides of Mo, W or Pt were missed by 0.07 eV on average (Baranowski 2017, Li 2021, Catanzaro 2023, Zhao 2024, Zhang 2025). The one that was found for another sheet, from MoS₂ into BN, is converted from two measurements for holes that disagree (Xing 2020, Huberich 2026), and the calculation is 1.3 eV under their mean. The barrier for holes failed its check, mostly through doubtful measurements that it missed by up to 2.8 eV, as from WSe₂ into SnS₂ (Zribi 2019). It was 0.4 to 0.5 eV too small into BN from three dichalcogenides (Ulstrup 2019, Sushko 2020, Magorrian 2022), and 0.4 too large from MoSe₂ into PbI₂ (Xiao 2020). From WS₂ into GaS it is 0.97 eV, against 0.58 for stoichiometric GaS and 0.92 for a sulphur-poor film (Lu 2021). The least change below is a guess from those misses. No binding energy was checked.", "properties": {"barrier for electrons": {"bar": "unchecked", "least_change_taken_as_resolved": "0.6 eV"}}, "failed": {"barrier for holes": "an error in a change of 1.12 eV, against a bar of 0.35 and 1.07 for predicting no change, mostly through three doubtful measurements among nine"}}, "first": {"name": "WSi2N4", "formula": "WSi2N4", "structure_type": "seven planes, like MoSi₂N₄", "edges_against_the_facing_vacuum_eV": {"r2SCAN": {"valence": -5.199, "conduction": -2.913}, "HSE06": {"valence": -5.583, "conduction": -2.824}, "HSE06_with_spin_orbit_shift": {"valence": -5.598, "conduction": -2.868}}, "edges_in_this_cell's_zone": ["Γ", "K"], "gap_eV": 2.73, "least_direct_gap_eV": 2.76, "vacuum_rise_from_far_to_facing_side_eV": 0.0, "before_relaxing": {"symbols": ["N", "Si", "N", "W", "N", "Si", "N"], "cell": [[2.9484, 0.0, 0.0], [-1.4742, 2.553389, 0.0], [0.0, 0.0, 21.318539]], "positions": [[1.4742, 0.85113, 7.0], [0.0, 1.70226, 7.643982], [0.0, 1.70226, 9.463982], [0.0, 0.0, 10.659269], [0.0, 1.70226, 11.854557], [0.0, 1.70226, 13.674557], [1.4742, 0.85113, 14.318539]]}, "relaxed": {"symbols": ["N", "Si", "N", "W", "N", "Si", "N"], "cell": [[2.895136, 0.0, 0.0], [-1.447568, 2.507261, 0.0], [0.0, 0.0, 20.969224]], "positions": [[1.447568, 0.835754, 7.0], [0.0, 1.671507, 7.492922], [0.0, 1.671507, 9.227917], [0.0, -0.0, 10.484612], [0.0, 1.671507, 11.741307], [0.0, 1.671507, 13.476302], [1.447568, 0.835754, 13.969224]]}}, "second": {"name": "PbFI", "formula": "PbIF", "structure_type": "square, like PbFCl", "edges_against_the_facing_vacuum_eV": {"r2SCAN": {"valence": -6.856, "conduction": -4.096}, "HSE06": {"valence": -7.173, "conduction": -3.957}, "HSE06_with_spin_orbit_shift": {"valence": -6.892, "conduction": -4.119}}, "edges_in_this_cell's_zone": ["0.31 Å⁻¹ from Γ", "Γ"], "gap_eV": 2.774, "least_direct_gap_eV": 3.157, "vacuum_rise_from_far_to_facing_side_eV": 0.0, "before_relaxing": {"symbols": ["I", "Pb", "F", "F", "Pb", "I"], "cell": [[3.944, 0.0, 0.0], [0.0, 3.944, 0.0], [0.0, 0.0, 20.2392]], "positions": [[0.0, 1.972, 7.0], [1.972, 0.0, 8.89], [0.0, 0.0, 10.1196], [1.972, 1.972, 10.1196], [0.0, 1.972, 11.3492], [1.972, 0.0, 13.2392]]}, "relaxed": {"symbols": ["I", "Pb", "F", "F", "Pb", "I"], "cell": [[4.173174, 0.0, 0.0], [0.0, 4.173174, 0.0], [0.0, 0.0, 20.123695]], "positions": [[0.0, 2.086587, 7.0], [2.086587, 0.0, 8.608933], [0.0, 0.0, 10.061847], [2.086587, 2.086587, 10.061847], [0.0, 2.086587, 11.514761], [2.086587, 0.0, 13.123695]]}}, "alignment": "type II, with electrons in PbFI and holes in WSi₂N₄, 1.51 eV apart", "barriers_from_first_into_second_eV": {"electron": -1.221, "hole": 1.265}, "stack": {"principal_strains": [[0.0097, -0.0096], [0.0098, -0.0094]], "spacing_A": 3.546, "rigid_binding_meV_per_A2": 14.31, "rise_of_second_sheet_by_the_dipole_eV": 0.029, "before_relaxing": {"symbols": ["N", "Si", "N", "W", "N", "Si", "N", "N", "Si", "N", "W", "N", "Si", "N", "N", "Si", "N", "W", "N", "Si", "N", "N", "Si", "N", "W", "N", "Si", "N", "N", "Si", "N", "W", "N", "Si", "N", "N", "Si", "N", "W", "N", "Si", "N", "N", "Si", "N", "W", "N", "Si", "N", "N", "Si", "N", "W", "N", "Si", "N", "N", "Si", "N", "W", "N", "Si", "N", "N", "Si", "N", "W", "N", "Si", "N", "N", "Si", "N", "W", "N", "Si", "N", "N", "Si", "N", "W", "N", "Si", "N", "I", "Pb", "F", "F", "Pb", "I", "I", "Pb", "F", "F", "Pb", "I", "I", "Pb", "F", "F", "Pb", "I", "I", "Pb", "F", "F", "Pb", "I", "I", "Pb", "F", "F", "Pb", "I"], "cell": [[5.846281, 0.0, 0.0], [-2.92314, 14.899684, 0.0], [0.0, 0.0, 30.422919]], "positions": [[-1.461569, 10.760883, 7.0], [0.0, 11.588644, 7.492922], [0.0, 11.588644, 9.227917], [-1.46157, 12.416404, 10.484612], [0.0, 11.588644, 11.741307], [0.0, 11.588644, 13.476302], [-1.461569, 10.760883, 13.969224], [1.461571, 10.760883, 7.0], [2.923141, 11.588644, 7.492922], [2.923141, 11.588644, 9.227917], [1.461571, 12.416404, 10.484612], [2.923141, 11.588644, 11.741307], [2.923141, 11.588644, 13.476302], [1.461571, 10.760883, 13.969224], [1e-06, 8.277602, 7.0], [1.46157, 9.105363, 7.492922], [1.46157, 9.105363, 9.227917], [1e-06, 9.933123, 10.484612], [1.46157, 9.105363, 11.741307], [1.46157, 9.105363, 13.476302], [1e-06, 8.277602, 13.969224], [2.923141, 8.277602, 7.0], [-1.46157, 9.105363, 7.492922], [-1.46157, 9.105363, 9.227917], [2.923141, 9.933123, 10.484612], [-1.46157, 9.105363, 11.741307], [-1.46157, 9.105363, 13.476302], [2.923141, 8.277602, 13.969224], [4.384711, 5.794322, 7.0], [0.0, 6.622082, 7.492922], [0.0, 6.622082, 9.227917], [-1.46157, 7.449842, 10.484612], [0.0, 6.622082, 11.741307], [0.0, 6.622082, 13.476302], [4.384711, 5.794322, 13.969224], [1.461571, 5.794322, 7.0], [2.923141, 6.622082, 7.492922], [2.923141, 6.622082, 9.227917], [1.461571, 7.449842, 10.484612], [2.923141, 6.622082, 11.741307], [2.923141, 6.622082, 13.476302], [1.461571, 5.794322, 13.969224], [0.0, 3.311041, 7.0], [1.46157, 4.138801, 7.492922], [1.46157, 4.138801, 9.227917], [0.0, 4.966561, 10.484612], [1.46157, 4.138801, 11.741307], [1.46157, 4.138801, 13.476302], [0.0, 3.311041, 13.969224], [2.923141, 3.311041, 7.0], [4.384711, 4.138801, 7.492922], [4.384711, 4.138801, 9.227917], [2.923141, 4.966561, 10.484612], [4.384711, 4.138801, 11.741307], [4.384711, 4.138801, 13.476302], [2.923141, 3.311041, 13.969224], [1.461571, 0.82776, 7.0], [2.92314, 1.655521, 7.492922], [2.92314, 1.655521, 9.227917], [1.46157, 2.483281, 10.484612], [2.92314, 1.655521, 11.741307], [2.92314, 1.655521, 13.476302], [1.461571, 0.82776, 13.969224], [4.384711, 0.82776, 7.0], [-0.0, 1.655521, 7.492922], [-0.0, 1.655521, 9.227917], [4.384711, 2.483281, 10.484612], [-0.0, 1.655521, 11.741307], [-0.0, 1.655521, 13.476302], [4.384711, 0.82776, 13.969224], [2.923142, 13.244164, 7.0], [-1.46157, 14.071924, 7.492922], [-1.46157, 14.071924, 9.227917], [0.0, 0.0, 10.484612], [-1.46157, 14.071924, 11.741307], [-1.46157, 14.071924, 13.476302], [2.923142, 13.244164, 13.969224], [1e-06, 13.244164, 7.0], [1.461571, 14.071924, 7.492922], [1.461571, 14.071924, 9.227917], [2.923141, -0.0, 10.484612], [1.461571, 14.071924, 11.741307], [1.461571, 14.071924, 13.476302], [1e-06, 13.244164, 13.969224], [1.771571, 10.599779, 23.422919], [-1.15157, 10.599779, 21.813986], [0.310001, 12.089747, 20.361072], [0.31, 9.109811, 20.361072], [1.771571, 10.599779, 18.908158], [-1.15157, 10.599779, 17.299224], [-1.15157, 7.619842, 23.422919], [1.771571, 7.619842, 21.813986], [3.233141, 9.109811, 20.361072], [3.233141, 6.129874, 20.361072], [-1.15157, 7.619842, 18.908158], [1.771571, 7.619842, 17.299224], [1.771571, 4.639905, 23.422919], [4.694711, 4.639905, 21.813986], [0.31, 6.129874, 20.361072], [0.31, 3.149937, 20.361072], [1.771571, 4.639905, 18.908158], [4.694711, 4.639905, 17.299224], [4.694711, 1.659968, 23.422919], [1.77157, 1.659968, 21.813986], [3.233141, 3.149937, 20.361072], [3.233141, 0.17, 20.361072], [4.694711, 1.659968, 18.908158], [1.77157, 1.659968, 17.299224], [-1.15157, 13.579716, 23.422919], [1.771571, 13.579716, 21.813986], [0.31, 0.17, 20.361072], [3.233141, 12.089747, 20.361072], [-1.15157, 13.579716, 18.908158], [1.771571, 13.579716, 17.299224]]}, "relaxed": {"symbols": ["N", "Si", "N", "W", "N", "Si", "N", "N", "Si", "N", "W", "N", "Si", "N", "N", "Si", "N", "W", "N", "Si", "N", "N", "Si", "N", "W", "N", "Si", "N", "N", "Si", "N", "W", "N", "Si", "N", "N", "Si", "N", "W", "N", "Si", "N", "N", "Si", "N", "W", "N", "Si", "N", "N", "Si", "N", "W", "N", "Si", "N", "N", "Si", "N", "W", "N", "Si", "N", "N", "Si", "N", "W", "N", "Si", "N", "N", "Si", "N", "W", "N", "Si", "N", "N", "Si", "N", "W", "N", "Si", "N", "I", "Pb", "F", "F", "Pb", "I", "I", "Pb", "F", "F", "Pb", "I", "I", "Pb", "F", "F", "Pb", "I", "I", "Pb", "F", "F", "Pb", "I", "I", "Pb", "F", "F", "Pb", "I"], "cell": [[5.846281, 0.0, 0.0], [-2.92314, 14.899684, 0.0], [0.0, 0.0, 30.634]], "positions": [[-1.461078, 10.770289, 7.0], [0.0001, 11.588254, 7.49312], [-0.000515, 11.584116, 9.227867], [-1.462063, 12.407486, 10.484499], [0.00092, 11.584335, 11.740932], [0.000373, 11.588564, 13.475431], [-1.462085, 10.770507, 13.954162], [1.462055, 10.770275, 7.000916], [2.923343, 11.588315, 7.493032], [2.922638, 11.584117, 9.227766], [1.46091, 12.408149, 10.484705], [2.920848, 11.583877, 11.739439], [2.923074, 11.588307, 13.473206], [1.462067, 10.770481, 13.97269], [0.001068, 8.286889, 7.000601], [1.462412, 9.105096, 7.493388], [1.460983, 9.100703, 9.22846], [-0.000471, 9.92432, 10.485325], [1.460366, 9.100991, 11.742799], [1.461825, 9.104806, 13.477709], [-0.00039, 8.287252, 13.96923], [2.924168, 8.28691, 7.000202], [-1.460777, 9.105159, 7.493197], [-1.462073, 9.100654, 9.22819], [2.922327, 9.924109, 10.485227], [-1.46182, 9.099867, 11.73963], [-1.461075, 9.104671, 13.472947], [2.925154, 8.288009, 13.964669], [4.385279, 5.803665, 7.000218], [0.000201, 6.621597, 7.494305], [-0.000441, 6.617412, 9.228837], [-1.46218, 7.441102, 10.485495], [0.000176, 6.617662, 11.741992], [0.000989, 6.62174, 13.476822], [4.385257, 5.805891, 13.963893], [1.462137, 5.803637, 7.000753], [2.923401, 6.621641, 7.494227], [2.92271, 6.617467, 9.228752], [1.460918, 7.441437, 10.485733], [2.921517, 6.617451, 11.741682], [2.923552, 6.621978, 13.476259], [1.46242, 5.802817, 13.969652], [0.000486, 3.320457, 7.000453], [1.461724, 4.138407, 7.493154], [1.461082, 4.134228, 9.228095], [-0.00058, 4.957957, 10.485136], [1.461049, 4.134048, 11.741203], [1.461867, 4.138001, 13.475554], [0.000975, 3.319277, 13.966683], [2.923624, 3.320442, 7.000369], [4.384852, 4.138464, 7.493071], [4.384209, 4.134367, 9.228078], [2.922617, 4.957976, 10.485077], [4.384135, 4.134116, 11.742161], [4.385045, 4.13886, 13.477527], [2.923184, 3.320384, 13.968347], [1.462634, 0.837074, 7.000231], [2.923905, 1.65531, 7.493346], [2.922494, 1.650974, 9.228515], [1.460996, 2.474308, 10.485592], [2.922935, 1.650957, 11.742048], [2.923023, 1.654573, 13.476648], [1.461152, 0.834758, 13.959353], [4.385758, 0.837064, 7.000911], [0.00086, 1.655296, 7.493322], [-0.000493, 1.65087, 9.228449], [4.38406, 2.47462, 10.485538], [-0.001657, 1.650743, 11.741155], [2.2e-05, 1.6543, 13.475004], [4.385165, 0.837618, 13.971717], [2.92369, 13.253509, 7.000182], [-1.461376, 14.071481, 7.494219], [-1.462026, 14.06734, 9.22863], [-0.00078, -0.008613, 10.48566], [-1.461487, 14.066342, 11.739388], [-1.460659, 14.070123, 13.472767], [2.926271, 13.25253, 13.963395], [0.000585, 13.253497, 7.000736], [1.461834, 14.07144, 7.494359], [1.461173, 14.067457, 9.228882], [2.922809, -0.008342, 10.485696], [1.460638, 14.067516, 11.743586], [1.46254, 14.071166, 13.479647], [-0.000346, 13.253242, 13.969537], [1.771619, 10.599874, 23.633897], [-1.151526, 10.599874, 22.022607], [0.30962, 12.089999, 20.571516], [0.309902, 9.109805, 20.571954], [1.770968, 10.599485, 19.118483], [-1.149399, 10.598784, 17.51547], [-1.151504, 7.619953, 23.634], [1.771709, 7.619864, 22.022773], [3.232376, 9.109826, 20.572052], [3.232796, 6.129993, 20.571179], [-1.151169, 7.620207, 19.118695], [1.770005, 7.620114, 17.509726], [1.771659, 4.639956, 23.633953], [4.694806, 4.63996, 22.022852], [0.309173, 6.129998, 20.571313], [0.309614, 3.149987, 20.57353], [1.771668, 4.639347, 19.118395], [4.695001, 4.637276, 17.510459], [4.694849, 1.660004, 23.633929], [1.771628, 1.660133, 22.022785], [3.232837, 3.150008, 20.573379], [3.232479, 0.169984, 20.57151], [4.694314, 1.660837, 19.118351], [1.772928, 1.663819, 17.512067], [-1.151502, 13.579856, 23.633984], [1.77173, 13.579898, 22.022823], [0.309564, 0.170002, 20.571652], [3.23251, 12.090018, 20.57125], [-1.150921, 13.579944, 19.118973], [1.769403, 13.580818, 17.510774]]}}, "run_times": ["r²SCAN+rVV10 relaxation of a free sheet in VASP, on 11×11 k-points (7 atoms): 219 s on 16 vCPUs (AMD EPYC).", "r²SCAN and HSE06 bands of a free sheet in VASP, on 18×18 k-points (7 atoms): 476 s on 16 vCPUs (Intel Xeon).", "r²SCAN bands of a free sheet with spin–orbit coupling in VASP, on 36×36 k-points (7 atoms): 925 s on 16 vCPUs (AMD EPYC).", "r²SCAN+rVV10 relaxation of a free sheet in VASP, on 8×8 k-points (6 atoms): 1,431 s on 16 vCPUs (AMD EPYC).", "r²SCAN and HSE06 bands of a free sheet in VASP, on 12×12 k-points (6 atoms): 859 s on 16 vCPUs (AMD EPYC).", "r²SCAN bands of a free sheet with spin–orbit coupling in VASP, on 24×24 k-points (6 atoms): 965 s on 16 vCPUs (AMD EPYC).", "r²SCAN+rVV10 search for the stack's spacing in VASP, on 4×2 k-points (114 atoms): 2,535 s on 60 vCPUs (Intel Xeon).", "r²SCAN+rVV10 relaxation of the stack in VASP, on 4×2 k-points (114 atoms): 3,500 s on 60 vCPUs (Intel Xeon).", "r²SCAN+rVV10 energy and dipole of the stack in VASP, on 4×2 k-points (114 atoms): 2,065 s on 60 vCPUs (AMD EPYC).", "r²SCAN+rVV10 energy and dipole of the stack's lower sheet in VASP, on 4×2 k-points (84 atoms): 565 s on 60 vCPUs (Intel Xeon).", "r²SCAN+rVV10 energy and dipole of the stack's upper sheet in VASP, on 4×2 k-points (30 atoms): 455 s on 60 vCPUs (Intel Xeon)."]}